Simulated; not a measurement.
{"formula": "BaAs2O6", "space_group": "C2/c", "property": "electronic permittivity and Born charges", "method": {"name": "HSE06 perturbation theory, with the ions held, on the structure from r²SCAN", "program": "dft", "known_error": "In our tests of HSE06 on 19 crystals without moments, the electronic permittivity was typically 2% from the measured one, and at worst 35% too low."}, "notes": ["Those differ slightly, which adds to the error of any difference between the runs, and can by itself fail a check.", "The indices and the reflectance, at normal incidence, hold well below the gap and above the vibrations, and the polarisability is by Clausius and Mossotti's relation. A single permittivity is a mean over directions, and the single index and the reflectance follow from the mean electronic permittivity. The principal indices are listed lowest first, and the birefringence is their spread.", "Tensors have x along a and y in the plane of a and b, and a Born tensor is that of the atom at its site's listed position, with a row for each direction of the field. An element's sites are numbered in the structure's order.", "The structure's stability wasn't tested in HSE06.", "The remaining notes are on the crystal's structure and ground state.", "A real form can lie above another if it is made at high pressure or temperature. DFT can also misrank two forms, as r²SCAN puts rutile above anatase, and hcp Co above bcc.", "The gap in r²SCAN is typically 20 to 30% too narrow, by our tests."], "caution": "Some of these results are doubtful; see the notes after them.", "values": {"electronic_permittivity": 3.06, "refractive_index": 1.75, "principal_refractive_indices": [1.676, 1.766, 1.805], "birefringence": 0.129, "reflectance_below_the_gap": 0.074, "electronic_polarisability_Å3_per_formula_unit": 12.5, "electronic_permittivity_tensor": [[3.01, 0, -0.15], [0, 3.26, 0], [-0.15, 0, 2.91]], "born_charges_e": [{"site": "Ba", "mean": 2.81, "tensor": [[2.83, 0, 0.15], [0, 2.8, 0], [0.2, 0, 2.79]]}, {"site": "As1", "mean": 4.2, "tensor": [[3.58, 0, -1.08], [0, 4.97, 0], [-1.23, 0, 4.04]]}, {"site": "As2", "mean": 3.41, "tensor": [[3.28, 0, 0.09], [0, 4.23, 0], [0.1, 0, 2.72]]}, {"site": "O1", "mean": -1.67, "tensor": [[-1.88, 0.24, 0.06], [0.37, -1.8, -0.18], [0.05, -0.15, -1.32]]}, {"site": "O2", "mean": -1.78, "tensor": [[-1.81, 0.05, 0.48], [0, -1.78, 0.53], [0.49, 0.5, -1.73]]}, {"site": "O3", "mean": -1.77, "tensor": [[-1.15, 0.12, -0.12], [0.05, -2.41, 0.11], [-0.08, -0.04, -1.73]]}]}, "structure": {"cell": {"a": 7.358, "b": 17.848, "c": 4.991, "beta": 128.47}, "sites": [["Ba", "4e", 0, 0.1442, 0.25], ["As", "4e", 0, 0.5344, 0.25], ["As", "4e", 0, 0.6878, 0.25], ["O", "8f", 0.1443, 0.2678, 0.6459], ["O", "8f", 0.1776, 0.4695, 0.6059], ["O", "8f", 0.1834, 0.3844, 0.0374]], "relaxed_in": "r²SCAN", "starting_structure": "a calculated one from the Materials Project"}, "ground_state": {"method": "r²SCAN", "program": "dft", "energy_above_hull_meV_per_atom": 10, "magnetic_order": "none"}, "notes_on_the_results": {"notes": ["The field's k-mesh was a little too coarse. So HSE06's response is corrected by two thirds of the change that r²SCAN shows from that mesh to a converged one, since HSE06's electronic permittivity changed by about that share in our tests. Uncorrected, the mean electronic permittivity is 3.04.", "The remaining notes are on the crystal's structure and ground state.", "The crystal lies 10 meV per atom above another structure of this formula, one built by analogy with a form of SrAs₂O₆, in space group P6_3/mcm."]}, "run_times": {"this_property": ["HSE06 single point (18 atoms, 9 k-points): 12 s on 16 vCPUs (AMD EPYC).", "HSE06 DFPT permittivity and Born charges with their ground state (18 atoms, 9 k-points): 4.2 min on 16 vCPUs (Intel Xeon).", "r²SCAN DFPT permittivity and Born charges with their ground state (18 atoms, 9 k-points): 2.5 min on 4 vCPUs (Intel Xeon).", "r²SCAN DFPT permittivity and Born charges with their ground state (18 atoms, 36 k-points, further k-points of its own for the field's response): 17 s on 16 vCPUs (AMD EPYC).", "Together these used 84 vCPU-minutes."]}}